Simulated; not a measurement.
{"formula": "C6H6N4O8", "space_group": "P-1", "property": "relaxed structure and formation energy", "method": {"name": "r²SCAN+rVV10", "program": "dft", "known_error": "On molecular and organic crystals with hydrogen in our tests, none with a Hubbard U, it put 14 formation energies 0.1 eV per atom below their measured enthalpies, and made volumes 5% too small, on average. Its competing phases and elements may have used any of our builds. Put on one zero, their energies agreed within 0.13 meV per atom in nine of ten, but about one magnetic run in fifty ended in another state."}, "notes": ["A learned potential took the relaxation's first steps, and DFT finished it. No distortion of lower symmetry was looked for, except any that an order of spins or orbitals brings, so the crystal may be unstable against one.", "The hull is built from a list of measured and predicted phases of these elements, in the same method. Most of those were relaxed by a learned potential and then loosely by DFT, which in a few left the potential's cell as it was.", "The formation energy leaves out zero-point energy, which matters with so much hydrogen.", "The cohesive energy is relative to free atoms, and not to free molecules.", "An organic compound can lie far above the hull and still keep, since its bonds change only over high barriers.", "The groups are judged by their atoms' distances, and leave out bonds to metals.", "A label such as C1 counts that element's sites, in the structure's order.", "The formation energy is relative to graphite, H₂ molecules, O₂ molecules and N₂ molecules.", "Our list of phases has no other structure of this formula, so none was compared.", "In a crystal of molecules, the gap in r²SCAN+rVV10 was typically 35 to 45% narrower than by G₀W₀ in our tests."], "structure": {"cell": {"a": 6.715, "b": 7.595, "c": 8.58, "alpha": 81.52, "beta": 75.09, "gamma": 79.06}, "sites": [["C", "2i", 0.0466, 0.2728, 0.3494], ["C", "2i", 0.078, 0.54, 0.6991], ["C", "2i", 0.1634, 0.8785, 0.7687], ["C", "2i", 0.268, 0.6776, 0.4752], ["C", "2i", 0.2876, 0.6932, 0.8179], ["C", "2i", 0.4028, 0.7759, 0.5513], ["H", "2i", -0.0149, 0.432, 0.7279], ["H", "2i", 0.1476, 0.977, 0.852], ["H", "2i", 0.2076, 0.2788, 0.3464], ["H", "2i", 0.3394, 0.6907, 0.9279], ["H", "2i", 0.3406, 0.6615, 0.3481], ["H", "2i", 0.4589, 0.1904, 0.5378], ["O", "2i", 0.0629, 0.7725, 0.4886], ["O", "2i", 0.182, 0.8884, 0.1346], ["O", "2i", 0.1991, 0.2514, 0.8766], ["O", "2i", 0.2391, 0.5055, 0.5588], ["O", "2i", 0.2856, 0.9347, 0.6151], ["O", "2i", 0.325, 0.3944, 0.021], ["O", "2i", 0.364, 0.0143, 0.2493], ["O", "2i", 0.463, 0.6679, 0.6862], ["N", "2i", 0.0406, 0.1463, 0.2413], ["N", "2i", 0.1594, 0.553, 0.8376], ["N", "2i", 0.2056, 0.0065, 0.208], ["N", "2i", 0.2362, 0.3874, 0.9151]], "relaxed_in": "r²SCAN+rVV10", "before_relaxation": {"source": "a measured one from the Crystallography Open Database", "space_group": "P-1", "cell": {"a": 6.836, "b": 7.64, "c": 8.776, "alpha": 82.37, "beta": 75.05, "gamma": 79.46}, "sites": [["C", "2i", 0.0403, 0.28, 0.3435], ["C", "2i", 0.0843, 0.5364, 0.702], ["C", "2i", 0.1625, 0.8747, 0.7745], ["C", "2i", 0.2698, 0.6757, 0.4846], ["C", "2i", 0.287, 0.6921, 0.8204], ["C", "2i", 0.3998, 0.775, 0.56], ["H", "2i", 0.008, 0.439, 0.723], ["H", "2i", 0.146, 0.958, 0.851], ["H", "2i", 0.177, 0.291, 0.341], ["H", "2i", 0.331, 0.69, 0.918], ["H", "2i", 0.334, 0.664, 0.375], ["H", "2i", 0.482, 0.193, 0.516], ["O", "2i", 0.0667, 0.7668, 0.4984], ["O", "2i", 0.1733, 0.887, 0.1447], ["O", "2i", 0.2113, 0.2511, 0.8684], ["O", "2i", 0.2445, 0.5036, 0.5641], ["O", "2i", 0.2829, 0.9325, 0.6248], ["O", "2i", 0.3312, 0.3943, 0.0122], ["O", "2i", 0.3452, 0.0148, 0.2616], ["O", "2i", 0.4604, 0.6686, 0.6906], ["N", "2i", 0.0375, 0.1539, 0.2349], ["N", "2i", 0.1603, 0.5515, 0.8387], ["N", "2i", 0.1951, 0.0081, 0.2144], ["N", "2i", 0.2436, 0.3867, 0.9092]]}}, "values": {"formation_energy_eV_per_atom": -0.313, "energy_above_hull_meV_per_atom": 562, "cohesive_energy_eV_per_atom": 4.57, "band_gap_eV": 3.29, "gap_is_direct": false, "least_direct_gap_eV": 3.36, "density_g_per_cm3": 2.11, "volume_Å3_per_atom": 8.6, "magnetic_order": "none", "covalent_groups_of_non_metals_per_formula_unit": {"C6H6N4O8": 1}, "dimensions_of_bonding": 0, "is_polar": false, "nearest_neighbours_Å": {"C–H": 1.08, "O–N": 1.22, "N–N": 1.38, "C–O": 1.41}, "neighbours": {"C1, C2, C3 and C5": "1 H at 1.08 to 1.09 Å, 1 O at 1.41 to 1.42 Å, 1 N at 1.44 to 1.46 Å and 1 C at 1.55 to 1.56 Å", "C4 and C6": "1 H at 1.09 Å, 2 O at 1.41 to 1.42 Å and 1 C at 1.58 Å", "H1, H2, H3, H4, H5 and H6": "1 C at 1.08 to 1.09 Å", "O1, O4, O5 and O8": "2 C at 1.41 to 1.42 Å (105 to 106° apart)", "O2, O3, O6 and O7": "1 N at 1.22 Å", "N1 and N2": "1 N at 1.38 to 1.40 Å and 2 C at 1.44 to 1.46 Å", "N3 and N4": "2 O at 1.22 Å (126° apart) and 1 N at 1.38 to 1.40 Å"}, "lowest_mixture_of_other_formulas": [{"formula": "C3H3O3N3", "space_group": "C2/c", "share_of_atoms": 0.583, "formation_energy_eV_per_atom": -0.711, "structure_is_from": "the Materials Project"}, {"formula": "NH4HCO3", "space_group": "Pccn", "share_of_atoms": 0.208, "formation_energy_eV_per_atom": -0.965, "structure_is_from": "the Materials Project"}, {"formula": "CO2", "space_group": "Pa-3", "share_of_atoms": 0.188, "formation_energy_eV_per_atom": -1.384, "structure_is_from": "the Materials Project"}, {"formula": "C", "share_of_atoms": 0.021}], "energy_above_that_mixture_meV_per_atom": 562}, "measured": ["Measured at 200 K: a = 6.836 Å, b = 7.640 Å, c = 8.776 Å, α = 82.37°, β = 75.05° and γ = 79.46° (Karaghiosoff et al., Acta Crystallographica C, 2002; COD 2012939). The relaxed volume is 4.8% smaller. In the measured cell, the relaxed fractional coordinates put every atom but H within 0.15 Å of its measured place, and every H within 0.24 Å. A measured place of H is often rough, above all where it was found with X-rays, which hardly see H and put it too near the atom that it is bonded to.", "Measured: volume 9.03 Å³/atom (200 K, diffraction)."], "notes_on_the_results": {"notes": ["The strongest bonds, judged by their lengths, form separate C₆H₆O₈N₄ groups, and the shortest contact between those is H–O at 2.22 Å. Between atoms other than H it is O–O at 2.79 Å.", "The relaxed crystal is itself among the listed phases, and the Materials Project or the COD lists a sample in its space group.", "No moments survive from a start with parallel spins.", "The band gap is indirect, from the zone-boundary point k = (0.5, 0, 0.5) to the zone-boundary point k = (0, 0.5, 0). The least direct gap lies at the zone-boundary point k = (0, 0.5, 0). Here k is in the reciprocal axes of the conventional cell."]}, "run_times": {"relaxation_and_ground_state": ["The learned potential PET-MAD, first guess at the structure, which DFT may not use (48 atoms): 33 s on 4 vCPUs (AMD EPYC).", "r²SCAN+rVV10 single point (48 atoms, 32 k-points, spin-polarised): 14 s on 16 vCPUs (AMD EPYC).", "r²SCAN+rVV10 relaxation, 2 runs (48 atoms): 21 s (100 k-points, 2 steps) and 23 s (32 k-points, 11 steps) on 16 vCPUs (AMD EPYC).", "r²SCAN+rVV10 single point with band energies, 3 runs (48 atoms, 36 k-points): from 11 s (bands at 15 k-points) to 21 s (bands at 106 k-points) on 16 vCPUs (AMD EPYC), summing to 49 s.", "Together these used 31 vCPU-minutes."]}}